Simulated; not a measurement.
{"formula": "La6ZnSb15", "space_group": "Imm2", "property": "Mössbauer parameters", "of": {"nucleus": "121Sb"}, "method": {"name": "r²SCAN+rVV10", "program": "dft", "known_error": "In our tests its isomer shifts missed 16 measured ones by 0.5 mm/s on average, and its quadrupole couplings missed 83 measured ones of various elements, three of them Sb's, by 10% in the median."}, "notes": ["The parameters are for atoms at rest. Velocities are for the γ ray of 37.13 keV. The coupling is eQVzz, for the ground level's tabulated quadrupole moment Q of −543 mb (Stone, IAEA, INDC(NDS)-0833, 2021). A site's number counts its element's sites in the structure's order.", "The isomer shift is against InSb, from the density at the nucleus by a straight line that is fitted to the measured shifts of 16 sites. In our tests that line put InSb itself at +0.47 mm/s, and not at zero. How well it ranks similar crystals hasn't been tested.", "Spin–orbit coupling is left out, which can move the gradients at and beside Sb. In our tests it moved some heavy elements' by next to nothing, and Bi's in Bi₂Se₃ by over half."], "caution": "Some of these results are doubtful; see the notes after them.", "values": {"sites": {"Sb1": {"isomer_shift_mm_per_s": -1.5, "quadrupole_coupling_mm_per_s": 21.61, "Vzz_1e21_V_per_m2": -49.3, "asymmetry": 0.24, "Vzz_axis": "along b"}, "Sb2": {"isomer_shift_mm_per_s": -2.85, "quadrupole_coupling_mm_per_s": 1.57, "Vzz_1e21_V_per_m2": -3.57, "asymmetry": 0.17, "Vzz_axis": "along b"}, "Sb3": {"isomer_shift_mm_per_s": -2.64, "quadrupole_coupling_mm_per_s": 4.22, "Vzz_1e21_V_per_m2": -9.62, "asymmetry": 0.5, "Vzz_axis": "along b"}, "Sb4": {"isomer_shift_mm_per_s": 0.52, "quadrupole_coupling_mm_per_s": 10.64, "Vzz_1e21_V_per_m2": -24.3, "asymmetry": 0.15, "Vzz_axis": "along b"}, "Sb5": {"isomer_shift_mm_per_s": -0.71, "quadrupole_coupling_mm_per_s": 16.27, "Vzz_1e21_V_per_m2": -37.1, "asymmetry": 0.18, "Vzz_axis": "along b"}, "Sb6": {"isomer_shift_mm_per_s": -1.29, "quadrupole_coupling_mm_per_s": 14.39, "Vzz_1e21_V_per_m2": -32.8, "asymmetry": 0.28, "Vzz_axis": "at 22° to its shortest bond (to Zn)"}, "Sb7": {"isomer_shift_mm_per_s": -1.4, "quadrupole_coupling_mm_per_s": 19.86, "Vzz_1e21_V_per_m2": -45.3, "asymmetry": 0.12, "Vzz_axis": "at 85° to its shortest bond (to Sb)"}, "Sb8": {"isomer_shift_mm_per_s": -0.99, "quadrupole_coupling_mm_per_s": 18.65, "Vzz_1e21_V_per_m2": -42.5, "asymmetry": 0.01, "Vzz_axis": "at 89° to its shortest bond (to Sb)"}, "Sb9": {"isomer_shift_mm_per_s": 1.08, "quadrupole_coupling_mm_per_s": -0.08}, "Sb10": {"isomer_shift_mm_per_s": -1.0, "quadrupole_coupling_mm_per_s": 18.32, "Vzz_1e21_V_per_m2": -41.8, "asymmetry": 0.05, "Vzz_axis": "at 90° to its shortest bond (to Sb)"}}, "mean_isomer_shift_mm_per_s": -0.96}, "structure": {"cell": {"a": 4.317, "b": 19.57, "c": 15.58}, "sites": [["La", "4d", 0, 0.1327, 0], ["La", "4d", 0, 0.137, 0.2736], ["La", "4d", 0, 0.3261, 0.1325], ["Zn", "2a", 0, 0, 0.8784], ["Sb", "2a", 0, 0, 0.1468], ["Sb", "2b", 0, 0.5, 0.0232], ["Sb", "2b", 0, 0.5, 0.2066], ["Sb", "2b", 0, 0.5, 0.4838], ["Sb", "2b", 0, 0.5, 0.7798], ["Sb", "4d", 0, 0.1075, 0.7749], ["Sb", "4d", 0, 0.108, 0.4849], ["Sb", "4d", 0, 0.296, 0.9205], ["Sb", "4d", 0, 0.2993, 0.6353], ["Sb", "4d", 0, 0.3015, 0.3492]], "relaxed_in": "r²SCAN+rVV10", "starting_structure": "a calculated one from the Alexandria database"}, "ground_state": {"method": "r²SCAN+rVV10", "program": "dft", "energy_above_hull_meV_per_atom": 0, "magnetic_order": "none"}, "notes_on_the_results": {"notes": ["At Sb9, a coarser mesh of k-points changes the quadrupole coupling by 0.06 mm/s.", "So its gradient, in 10²¹ V/m², isn't given as a value: Vzz = +0.177 at 66° to its shortest bond (to La) and η = 0.14.", "By Löwdin's projections, Sb1's valence shell holds 1.68 s and 3.29 p electrons, of which the p orbital along the axis of Vzz holds 1.40 electrons, and the two across it 0.94 each on average; Sb7's valence shell holds 1.69 s and 3.39 p electrons, of which the p orbital along the axis of Vzz holds 1.43 electrons, and the two across it 0.98 each on average; Sb8's valence shell holds 1.65 s and 3.39 p electrons, of which the p orbital along the axis of Vzz holds 1.40 electrons, and the two across it 0.99 each on average. These counts move charge from anions to cations, so they compare only between sites with like neighbours, and to about 0.03 electron. In our tests such counts followed large changes of a gradient, but not always those of about 10%. In a few test crystals an s electron was worth about −19 mm/s of shift, and a p electron +1."]}, "run_times": {"this_property": ["r²SCAN+rVV10 single point with electric field gradients, 2 runs (22 atoms): 30 s (160 k-points) and 2.3 min (320 k-points) on 16 vCPUs.", "r²SCAN+rVV10 single point (22 atoms, 160 k-points): 84 s on 16 vCPUs (Intel Xeon).", "Together these used 68 vCPU-minutes."]}}